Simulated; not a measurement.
{"guest": "O", "face": "ScSi(010)", "about": "O in place of Si, from the face inwards. That bears on whether it gathers at the face of a growing film of ScSi, or is buried in it. The face was cut from the crystal with a = 3.98, b = 9.87, c = 3.66 Å, with Sc outermost.", "method": "Plane-wave PAW DFT in VASP 6.6.1, with its usual datasets at 450 eV. rev-vdW-DF2 made the structures, from the proposals of the learned potential PET-MAD. RPBE, BEEF-vdW and r²SCAN+rVV10 are single points on those, with all lengths scaled to each one's own lattice. The face is an ideal one, in a small cell with no other defect, and energies are electronic unless they say otherwise. The slab is Sc24Si24, 12.5 Å thick with its lowest 16 atoms held, in a cell of 0.58 nm² by 26.1 Å. Its k-mesh is 3×3 for structures and 4×4 shifted for energies, which are extrapolated from a Gaussian smearing of 0.2 eV, and have a dipole correction. The slab's runs have no spin, and each state was tested for a magnet from one start in rev-vdW-DF2. Against rev-vdW-DF2's, lengths are +1.2% in RPBE, +0.1% in BEEF-vdW, +0.2% in r²SCAN+rVV10. The guest is counted from H2O less H2, in the gas, and the atom that it replaces from solid Si, which needn't be in equilibrium with this compound.", "search": "One Si atom was replaced in each of 3 of its planes. At each site, PET-MAD relaxed 32 starts up to 1.5 Å off the site, and DFT the lowest one or two that stayed within 2.4 Å of it and left the other atoms on theirs. Any structure in which whole planes of the film had slid was set aside, even if lower, since these values are for the unfaulted film. The guest may be lower between the atoms, on top of the face, or where a neighbour has filled the site, none of which is sought here, and nor is any barrier.", "known_errors": ["Our check against measurements, mostly quoted ones, had only lone atoms in pure metals, with no halogen and only two on a lattice site. It added the interstitials' zero-point energies. For the deepest H's energy against the enthalpy of solution in the bulk, in 14 cases (H), rev-vdW-DF2 was off by a mean 0.11 eV (24% of their mean size), and by 21% in the changes between them, which met our mark. The first figure is 42% in RPBE, 52% in BEEF-vdW and 23% in r²SCAN+rVV10. For the face's state against the deepest, beside the enthalpy of segregation, in 15 cases (C, S, Si and H), rev-vdW-DF2 was off by a mean 0.29 eV (23% of their mean size), and by 56% in the changes between them, which missed our mark. The first figure is 25% in RPBE, 25% in BEEF-vdW and 30% in r²SCAN+rVV10. Those on a lattice site were off by 0.70 eV (50%) and 0.75 eV (79%), against measurements that we had marked beforehand as weak.", "In random samples, the differences between a case's states and tops moved by a mean 0.01 eV (1% of their mean size) and at most 0.10 eV, in 174 cases, with two more k-points each way in rev-vdW-DF2. Lone atoms' formation energies then moved by a mean 0.01 eV (1% of their mean size) and at most 0.14 eV, in 171 cases. The Bader charges' grid wasn't tested.", "Our DFT code, a second code with its own datasets, differed on the energies between states and tops by a mean 0.02 eV (1% of their mean size) and at most 0.14 eV, in 122 cases, and in r²SCAN+rVV10 by a mean 0.02 eV (1% of their mean size) and at most 0.15 eV, in 122 cases. It didn't repeat the formation energies.", "On lattice sites, a larger slab moved those differences in rev-vdW-DF2 by a mean 0.11 eV (13% of their mean size) and at most 0.53 eV, in 18 cases, and the formation energies by a mean 0.09 eV (5% of their mean size) and at most 0.59 eV, in 20 cases.", "Between the atoms, a larger slab moved those differences in rev-vdW-DF2 by a mean 0.08 eV (4% of their mean size) and at most 0.37 eV, in 9 cases, and the formation energies by a mean 0.05 eV (4% of their mean size) and at most 0.20 eV, in 9 cases.", "With three times the starts, on the same potential, 1 of 119 states and 1 of 15 tops were new or over 0.05 eV lower."], "sites": [{"site_under_the_outermost_atoms_Å": 0.4, "the_guest_lies": "beside or over the vacancy, rather than in it", "formation_energy_eV": {"rev-vdW-DF2": -0.52, "RPBE": -0.28, "BEEF-vdW": -0.54, "r²SCAN+rVV10": -0.47, "range": "0.26 eV, 57% of their mean size", "signs": "agree"}, "energy_over_that_at_5.4_Å_eV": {"rev-vdW-DF2": -0.59, "RPBE": -0.74, "BEEF-vdW": -0.7, "r²SCAN+rVV10": -0.53, "range": "0.21 eV, 33% of their mean size", "signs": "agree"}, "in_rev-vdW-DF2": {"move_off_the_site_Å": 1.74, "height_over_the_clean_face's_outermost_atoms_Å": 0.94, "nearest_neighbours_Å": {"Sc": [1.94, 1.94]}, "bader_charge_e": -1.26, "largest_move_of_a_film_atom_Å": 0.3, "it_and_its_neighbours_Å": "O 0.00 0.00 0.94; Sc 0.74 -1.60 0.13; Sc 0.74 1.60 0.13"}}, {"site_under_the_outermost_atoms_Å": 2.1, "the_guest_lies": "beside or over the vacancy, rather than in it", "formation_energy_eV": {"rev-vdW-DF2": -0.18, "RPBE": 0.36, "BEEF-vdW": -0.05, "r²SCAN+rVV10": -0.15, "range": "0.54 eV, 292% of their mean size", "signs": "differ"}, "energy_over_that_at_5.4_Å_eV": {"rev-vdW-DF2": -0.25, "RPBE": -0.1, "BEEF-vdW": -0.22, "r²SCAN+rVV10": -0.21, "range": "0.15 eV, 77% of their mean size", "signs": "agree"}, "in_rev-vdW-DF2": {"move_off_the_site_Å": 0.85, "height_over_the_clean_face's_outermost_atoms_Å": -2.91, "nearest_neighbours_Å": {"Sc": [1.99, 2.27, 2.29]}, "bader_charge_e": -1.39, "largest_move_of_a_film_atom_Å": 0.35, "it_and_its_neighbours_Å": "O 0.00 0.00 -2.91; Sc -0.01 -0.14 -4.89; Sc 1.69 1.49 -2.61; Sc -1.72 1.49 -2.61"}}, {"site_under_the_outermost_atoms_Å": 5.4, "the_guest_lies": "beside or over the vacancy, rather than in it", "formation_energy_eV": {"rev-vdW-DF2": 0.07, "RPBE": 0.46, "BEEF-vdW": 0.17, "r²SCAN+rVV10": 0.06, "range": "0.40 eV, 211% of their mean size", "signs": "agree"}, "in_rev-vdW-DF2": {"move_off_the_site_Å": 1.13, "height_over_the_clean_face's_outermost_atoms_Å": -4.48, "nearest_neighbours_Å": {"Sc": [1.98, 2.09, 2.09]}, "bader_charge_e": -1.34, "largest_move_of_a_film_atom_Å": 0.19, "it_and_its_neighbours_Å": "O 0.00 0.00 -4.48; Sc -0.49 0.00 -2.56; Sc 1.21 -1.67 -4.78; Sc 1.21 1.67 -4.78"}}], "doubts": ["Some of these results are doubtful; see the notes after them."], "notes_on_the_results": {"doubts": ["The state at 0.4 Å isn't the lowest that was found. A structure with one of the film's atoms moved by over 1.5 Å lies 0.17 eV lower, in rev-vdW-DF2 on the structures' mesh, and such structures weren't sought for themselves."]}, "run_times": ["rev-vdW-DF2 single points on a crystal at several volumes in VASP, 2 runs (2 to 4 atoms): 395 to 665 s each on 16 vCPUs (AMD EPYC).", "RPBE single points on a crystal at several volumes in VASP, 2 runs (2 to 4 atoms): 23 to 237 s each on 16 vCPUs (AMD EPYC).", "BEEF-vdW single points on a crystal at several volumes in VASP, 2 runs (2 to 4 atoms): 395 to 801 s each on 16 vCPUs (AMD EPYC, Intel Xeon).", "r²SCAN+rVV10 single points on a crystal at several volumes in VASP, 2 runs (2 to 4 atoms): 367 to 716 s each on 16 vCPUs (AMD EPYC, Intel Xeon).", "a search with the learned potential PET-MAD, 4 runs (48 atoms): 39 to 83 s each on 16 vCPUs (AMD EPYC, Intel Xeon).", "rev-vdW-DF2 relaxation of a slab in VASP, with the learned potential PET-MAD choosing the steps, 9 runs (48 atoms): 474 to 884 s each on 16 vCPUs (AMD EPYC, Intel Xeon).", "rev-vdW-DF2 single point on a slab in VASP, with Bader's charges by critic2, 6 runs (48 atoms): 336 to 873 s each on 16 vCPUs (AMD EPYC, Intel Xeon).", "RPBE, BEEF-vdW and r²SCAN+rVV10 single points on a slab in VASP, 4 runs (48 atoms): 854 to 1,800 s each on 16 vCPUs (AMD EPYC, Intel Xeon).", "rev-vdW-DF2 test for spin in VASP, 4 runs (48 atoms): 1,075 to 9,036 s each on 16 vCPUs (AMD EPYC, Intel Xeon).", "rev-vdW-DF2 relaxation of a molecule, and its single points in four functionals, in VASP, 2 runs (2 to 3 atoms): 132 to 209 s each on 16 vCPUs (AMD EPYC)."]}